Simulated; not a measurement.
{"formula": "CaWF5", "space_group": "C2/c", "property": "refractive index and optical absorption", "method": {"name": "r²SCAN+U by independent particles, moved to HSE06's gap, without excitons, local fields, phonons or spin–orbit coupling", "program": "dft", "known_error": "We have no test on magnets, and in our tests on 54 other crystals with direct gaps over 1.2 eV, it missed the refractive index measured below the gap by 3% on average."}, "notes": ["In a magnet one shift for all transitions is crude, and those within an ion's own shell, which colour many such crystals, are missing. If p, d or f levels of W form a band edge, spin–orbit coupling mixes them, which can brighten a weak or forbidden transition, though not one that parity forbids, and can shrink the spread between polarisations.", "Spin–orbit coupling, which is left out, may change the gap and this spectrum.", "The onsets share the error of HSE06's gap. In our one test on a magnet of a 4d or 5d metal HSE06's gap was about 2 eV wider than the measured one, and in 44 magnetic insulators of 3d metals it missed by 0.7 eV on average.", "The remaining notes are on the crystal's structure and ground state.", "The gap in r²SCAN+U may be too narrow, but a U on Mo or W can also open a gap in a crystal that is really a metal.", "The magnetic orders were compared without spin–orbit coupling, which is strong on W, and can change which is lowest.", "r²SCAN+U can choose the wrong magnetic order, or give one to a crystal that really has none."], "caution": "The crystal's structure or ground state is in some doubt; see the notes after the results.", "structure": {"cell": {"a": 9.248, "b": 6.797, "c": 7.78, "beta": 113.97}, "sites": [["Ca", "4e", 0, 0.4656, 0.25], ["W", "4a", 0, 0, 0], ["F", "4e", 0, 0.1133, 0.25], ["F", "8f", 0.0087, 0.3036, 0.9701], ["F", "8f", 0.2406, 0.0286, 0.627]], "relaxed_in": "r²SCAN+U (U = 3 eV on W)", "starting_structure": "a calculated one from the Alexandria database"}, "values": {"refractive_index_at_long_wavelengths": 1.52, "electronic_permittivity": 2.31, "refractive_index_at_589_nm": 1.53, "refractive_index_at_589_nm_by_polarisation": {"along b": 1.53, "at 4° from c": 1.53, "nearly perpendicular to the bc plane": 1.54}, "birefringence_at_long_wavelengths": 0.014, "birefringence_at_589_nm": 0.016, "abbe_number": 55, "onset_of_direct_absorption_at_1_per_μm_eV": 4.68, "onset_above_band_gap_eV": 1.42, "onset_of_direct_absorption_at_10_per_μm_eV": 6.58, "direct_absorption_at_589_nm_per_μm": 0, "efficiency_of_an_ideal_solar_cell_0.5_μm_thick_by_direct_absorption_percent": 0.0}, "ground_state": {"method": "r²SCAN+U", "program": "dft", "energy_above_hull_meV_per_atom": 49, "magnetic_order": "antiferromagnetic"}, "notes_on_the_results": {"notes": ["Every transition is moved down by 0.25 eV, which makes the least direct gap 3.31 eV, as in HSE06. The band gap in HSE06 is 3.26 eV, and without phonons nothing is absorbed between the two.", "The transition across r²SCAN+U's least direct gap, at Γ, is forbidden or nearly so: its Kane energy 2|p|²/m is under 0.01 eV. No transition at that point up to 3.0 eV higher has a mean Kane energy of 1 eV.", "Direct absorption that is under 1 per μm, but can still matter in a thick piece, begins at the least direct gap of 3.31 eV.", "Some polarisation reaches 1 per μm at 4.50 eV, and at 5.01 eV all of them do, a spread of 0.50 eV. The first polarisation lies nearly perpendicular to the bc plane and the last perpendicular to the bc plane, 9° apart. In between, the strongest absorption falls back to 0.31 per μm, at 4.61 eV.", "Up to 10 eV, the mean ε₂, smoothed by 0.1 eV, has peaks of 0.25 at 5.0 eV, 0.50 at 6.7 eV and 2.0 at 8.9 eV.", "The remaining notes are on the crystal's structure and ground state.", "The lowest calculated mixture of competing phases rests on the fitted energy of W, with which that metal's compounds are usually off by 0.1 eV for each of its atoms, and seldom by over 0.3. Alloys and other metal-rich compounds of W are left out in r²SCAN+U, and one of them might lower the mixture.", "In rougher runs, whose k-points may differ, another magnetic order lies only 2.2 meV per W above the one that is given, and has a gap in r²SCAN+U that is about 0.3 eV narrower."]}, "run_times": {"this_property": ["HSE06 single point with band energies (14 atoms, 30 k-points, bands at 4 k-points, spin-polarised): 17 s on 16 vCPUs (AMD EPYC).", "PBEsol+U single point (14 atoms, 15 k-points, spin-polarised): 8 s on 4 vCPUs (AMD EPYC).", "HSE06 single point (14 atoms, 30 k-points, spin-polarised): 24 s on 16 vCPUs (AMD EPYC).", "r²SCAN+U single point with independent-particle optics (14 atoms, 192 k-points, 126 bands, k·p interpolation between the k-points, spin-polarised): 71 s on 16 vCPUs (AMD EPYC).", "r²SCAN+U single point with independent-particle optics (14 atoms, 192 k-points, 1 k-point for the optics, 46 empty bands, spin-polarised): 43 s on 16 vCPUs (AMD EPYC).", "Together these used 42 vCPU-minutes."]}}